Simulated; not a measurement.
{"formula": "FeSi2", "space_group": "Fm-3m", "property": "magnetic ordering temperature, exchange couplings and magnons", "method": {"name": "r²SCAN linear response, with a classical Monte Carlo", "program": "The DFT code and UppASD 6.0.2"}, "notes": ["The spins are turned slightly, with all the electrons free to relax, and the energy is mapped on E = −Σ J e·e over pairs of unit vectors, so a positive J favours parallel spins.", "The model leaves out anisotropy, which can hold a collinear order against a small gain.", "The Curie–Weiss temperature is much rougher than an ordering temperature, and can have the wrong sign where couplings compete.", "A coupling's neighbours are the number of such pairs that an atom of its first site has, on average.", "The remaining notes are on the crystal's structure and ground state.", "r²SCAN puts the magnetic metals Cr, Fe and Co too low in energy beside many of their compounds, so one that has been made can seem unstable, most of all where that element is among its competing phases.", "r²SCAN can give a metal moments that are too large, or that the real one lacks, and can choose the wrong order."], "caution": "Some of these results are doubtful; see the notes after them.", "values": {"neel_temperature_K": null, "mean_field_temperature_K": null, "curie_weiss_temperature_K": -25, "model_keeps_the_order": false, "magnon_bandwidth_meV": null, "mean_spins_with_what_they_induce_μB": {"Fe": 1.01}, "chief_couplings": [{"pair": "Fe–Fe", "distance_Å": 3.8, "neighbours": 6, "spins": "parallel", "J_meV": -4.91}, {"pair": "Fe–Fe", "distance_Å": 3.8, "neighbours": 6, "spins": "opposed", "J_meV": -2.35}, {"pair": "Fe–Fe", "distance_Å": 5.37, "neighbours": 6, "spins": "opposed", "J_meV": -4.34}, {"pair": "Fe–Fe", "distance_Å": 6.58, "neighbours": 24, "spins": "half opposed", "J_meV": 1.78}, {"pair": "Fe–Fe", "distance_Å": 7.59, "neighbours": 12, "spins": "parallel", "J_meV": 1.94}, {"pair": "Fe–Fe", "distance_Å": 8.49, "neighbours": 12, "spins": "opposed", "J_meV": 0.84}, {"pair": "Fe–Fe", "distance_Å": 8.49, "neighbours": 12, "spins": "parallel", "J_meV": -0.78}, {"pair": "Fe–Fe", "distance_Å": 10.05, "neighbours": 48, "spins": "half opposed", "J_meV": {"from": -0.44, "to": 0.17}}]}, "structure": {"cell": {"a": 5.37}, "sites": [["Fe", "4a", 0, 0, 0], ["Si", "8c", 0.25, 0.25, 0.25]], "relaxed_in": "r²SCAN", "starting_structure": "a calculated one from the Materials Cloud three-dimensional crystals database, as copied in the data set Massive Atomic Diversity"}, "ground_state": {"method": "r²SCAN", "program": "dft", "energy_above_hull_meV_per_atom": 205, "magnetic_order": "antiferromagnetic"}, "notes_on_the_results": {"notes": ["In this calculation it is a metal.", "All of one atom's couplings add up to: Fe +27.9 meV. In such a sum each counts as positive where it favours this order. The model fades them out between 12 and 24 Å, and each sum is of the faded ones, though the chief couplings are given whole. Couplings that aren't listed change these sums markedly. Pairs that the crystal's symmetry relates have different couplings in this order, which no Heisenberg model on a rigid lattice would give. One cause may be that the order strains the cell, so that the pairs' lengths differ from those listed by up to 0.02 Å. The couplings are therefore averaged, and then add up to: Fe +49.0 meV. In the model, parallel spins lie 28 meV per spin above this order, with the structure held.", "In the model this order is stable against every small turn, so no spiral, canting or other order lies lower. That is for the averaged couplings. With those that were calculated, a small turn lowers this order's energy markedly, so a canted state or another order may lie lower.", "In a classical Monte Carlo (UppASD) it orders at 146 K, against 189 K in mean field. Moments this small change their size as they turn, which the model leaves out, so the temperatures may be wrong by a factor of two or more. Couplings that oppose this order cancel 55% of those that favour it. The Monte Carlo's figure is sensitive to errors in that share.", "Magnons, by UppASD's linear spin-wave theory without anisotropy: their band is 155 meV wide, and long waves travel at 53 km/s in the fastest direction. The long waves' speed in the slowest direction couldn't be settled. The higher magnons would be broadened by the electrons' spin flips. The model holds these small moments at a fixed size, so its magnons may be far off.", "Since the couplings that were calculated leave this order far from stable, neither its ordering temperatures nor its magnons count as values.", "The response is on a k-mesh of 1,323 points, with a smearing of 0.1 eV.", "A metal's distant couplings converge slowly. In our test on 142 metals of up to 16 atoms, by the force theorem, a k-mesh 1.5 times as fine, with the couplings faded out by 36 Å, changed the mean-field temperature by a median 1%. It changed those stiffnesses and magnon speeds that we would give as values by a median 3%, and one in ten by over 14%, and it reversed the order's stability against small turns in 9 of the metals.", "The remaining notes are on the crystal's structure and ground state.", "The crystal lies 205 meV per atom above another structure of this formula, a measured one (COD 2106045) in space group Cmce.", "In its magnetic order, a distortion strains the crystal by up to 0.3%, which is averaged out in the structure that is given."]}, "run_times": {"this_property": ["r²SCAN single point (6 atoms, 196 k-points, spin-polarised, light settings): 6 s on 4 vCPUs (Intel Xeon).", "r²SCAN single point with exchange couplings (6 atoms, 1,323 k-points, spin-polarised): 13 min on 4 vCPUs (Intel Xeon).", "UppASD, classical Heisenberg Monte Carlo temperature scan with the model's ground state and spin waves (2 spins and 1,492 couplings per cell, supercells of some thousands of spins): 5.4 min on 4 vCPUs (AMD EPYC).", "Together these used 75 vCPU-minutes."]}}